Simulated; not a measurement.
{"material": "amorphous Si₇₈Al₂₂ oxynitride with 68% N", "nominal_atomic_percent": {"Al": 9.13, "N": 39.79, "O": 18.72, "Si": 32.36}, "how_its_cells_were_made": "The learned potential PET-MAD-S 1.6 cooled 6 melts of about 100 atoms (starting temperature 3900 to 4300 K) at 85 to 94 K/ps, with its pressure corrected to DFT's, to 45% of their starting temperature, and then to 300 K in a few ps. VASP, in r²SCAN+rVV10 without spin, then relaxed each glass's atoms and volume at 0 K. Springs kept the hot anions from pairing. So fast a quench leaves more disorder than a real glass has, and the composition may really crystallise or unmix.", "cells": 6, "density": {"method": "The volume that VASP's r²SCAN+rVV10 gave after the learned potential's quench.", "known_error": "It was 4% from the measured density (root mean square) in 45 oxide glasses and dense films.", "g_per_cm3": 2.93}, "thermal_conductivity": {"method": "Calculated by the harmonic theory of Allen and Feldman, in r²SCAN+rVV10 without spin, by our plane-wave PAW DFT code. That relaxed each cell's atoms again at its volume, to 0.003 eV/Å, and found its force constants by perturbation theory, at 500 eV and Γ. They were interpolated to 4×4×4 wavevectors, with the long-ranged forces of the Born charges. A mode's diffusivity sums its couplings to the others by the heat flux, and we gave that sum's delta function a Gaussian's standard deviation of 1.7 to 1.8 meV, which is four spacings of the lower half of the modes. The modes have Bose–Einstein statistics, and the structure is frozen at every temperature. Anharmonicity, the long free paths of sound waves, any electrons' heat and a film's interfaces are left out.", "known_error": "It usually reads low, and it failed its check on films. For about 55 bulk oxide glasses at room temperature, it gave a median 0.8 of the measured value, and 0.65 to 1.1 for eight in ten. About a quarter of those were measured as diffusivities, which we multiplied by our own heat capacities. For 19 oxide and nitride films the median was 0.8 too, but that range was 0.5 to 1.6, and it predicted the changes between one laboratory's films no better than assuming none. In–Zn and In–Ga–Zn oxides read 0.45 to 0.75, and no oxide of Hf or Zr could be checked. Other temperatures are nearly unchecked, and the cold values can be much lower still, as Si₃N₄'s was at 100 K.", "numerical_tests": "In tests on three to fourteen oxide cells each, other k-points, a higher cutoff or HSE06 moved the value at 300 K by under 2%. Twice the atoms moved Al₂O₃'s by 2%, and SiO₂'s by −1 ± 8%. VASP's force constants, with our own sum, agreed within 3% in two cells.", "cautions": ["Some of these results are doubtful; see the notes after them."], "at_300_k_w_per_m_k": 1.29, "its_standard_error_over_the_cells": 0.03, "by_cell_at_300_k_w_per_m_k": {"1": 1.3, "2": 1.36, "3": 1.28, "4": 1.27, "5": 1.35, "6": 1.17}, "thermal_diffusivity_at_300_k_mm2_per_s": 0.617, "by_temperature_w_per_m_k": {"100 K": 0.479, "150 K": 0.769, "200 K": 0.992, "250 K": 1.16, "300 K": 1.29, "400 K": 1.46, "500 K": 1.56, "600 K": 1.62}, "notes_on_the_results": {"cautions": ["In every cell, halving or doubling the Gaussian changes the value at 100 K by 10 to 17%."]}}, "minimum_thermal_conductivity": {"method": "Cahill and Pohl's formula, for comparison, with the speeds of sound from Voigt's averages of VASP's r²SCAN+rVV10 elastic constants. For those a learned potential proposed how the ions follow a strain.", "known_error": "For about 75 oxides and nitrides, the value at 300 K was a median 1.0 times the measured one, and 0.7 to 1.6 for eight in ten. Such cells' Young's moduli average about a fifth under the measured ones, so the speeds are probably a tenth low.", "longitudinal_and_transverse_speeds_km_per_s": [9.14, 5.25], "at_300_k_w_per_m_k": 1.5, "at_high_temperature_w_per_m_k": 2.2}, "thermodynamics": {"method": "Our harmonic sums over the same r²SCAN+rVV10 modes of our DFT code, at constant volume.", "known_error": "They weren't checked against measurements. They leave out anharmonicity, expansion, the glass transition and the configurational entropy.", "heat_capacity_j_per_g_k": {"100 K": 0.184, "150 K": 0.34, "200 K": 0.483, "250 K": 0.607, "300 K": 0.711, "400 K": 0.866, "500 K": 0.968, "600 K": 1.04}, "vibrational_entropy_at_300_k_j_per_k_and_mole_of_atoms": 11.1, "zero_point_energy_mev_per_atom": 107.0}, "vibrations": {"method": "Our sums over the same harmonic r²SCAN+rVV10 modes and Allen–Feldman diffusivities of our DFT code, with the cells pooled. A participation ratio is 1 where all atoms share a mode's energy equally.", "known_error": "They weren't checked against measurements. In four cells of various glasses, VASP's wavenumbers agreed within about 5 cm⁻¹ (root mean square). So small a cell describes the lowest band poorly, and overstates a localised mode's participation ratio.", "columns": ["per cent of the modes", "their mean diffusivity in mm²/s", "per cent of the conductivity at 300 K", "their mean participation ratio at Γ", "per cent of the infrared intensity at Γ, by the Born charges of every cell"], "by_wavenumber_per_cm": {"0 to 100": [1.3, 2.091, 7.7, 0.25, 0.1], "100 to 200": [8.4, 0.891, 20.1, 0.45, 0.7], "200 to 300": [12.3, 0.743, 22.9, 0.46, 1.9], "300 to 400": [13.7, 0.662, 20.4, 0.48, 3.8], "400 to 500": [11.8, 0.537, 12.4, 0.47, 6.2], "500 to 600": [8.8, 0.45, 6.5, 0.43, 7.0], "600 to 700": [8.7, 0.366, 4.3, 0.37, 7.9], "700 to 800": [8.8, 0.228, 2.2, 0.29, 15.7], "800 to 900": [8.0, 0.207, 1.4, 0.21, 20.1], "900 to 1000": [7.3, 0.228, 1.1, 0.19, 20.1], "1000 to 1100": [6.5, 0.249, 0.8, 0.18, 9.8], "1100 to 1200": [3.4, 0.234, 0.3, 0.1, 4.6], "1200 to 1300": [0.9, 0.073, 0.0, 0.03, 1.5], "1400 to 1500": [0.1, 0.052, 0.0, 0.02, 0.5]}}, "dielectric_response": {"method": "Perturbation theory in r²SCAN+rVV10 by our DFT code, on a shifted 2×2×2 mesh, with the ions' part from the harmonic modes at Γ. One soft mode can dominate that part in a cell, so these are medians over every cell.", "known_error": "These weren't themselves checked against measurements. In 356 oxide cells both constants were a median 2% above those of a method in VASP, whose static constant erred by about 25% against measured oxides. That one was 1.6 to 1.8 times too high for five of nine films with much La or Zr, and only 0.4 to 0.6 of the four highest measured constants, those of Nb₂O₅, SrTa₂O₆, LaLuO₃ and a bismuth borate.", "electronic_dielectric_constant": 3.54, "static_dielectric_constant": 7.88, "mean_born_charges_e": {"Al": 2.79, "N": -2.32, "O": -1.98, "Si": 3.21}}, "run_times": ["r²SCAN+rVV10 relaxation, perturbation theory with a field and Allen–Feldman sums in our DFT code, 6 runs (99 to 101 atoms): 261 to 382 s each on 16 vCPUs (AMD EPYC)."]}